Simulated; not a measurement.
{"formula": "Mg4Ir2Au", "space_group": "I4/mmm", "property": "relaxed structure and formation energy", "method": {"name": "r²SCAN", "program": "our DFT code", "known_error": "On alloys and other crystals with few anions or none in our tests, it missed measured formation enthalpies by 0.05 eV per atom and volumes by 1.5% on average. Its competing phases and elements may have used any of our builds. Put on one zero, their energies agreed within 0.13 meV per atom in nine of ten, but about one magnetic run in fifty ended in another state."}, "notes": ["A learned potential took the relaxation's first steps, and DFT finished it. No distortion of lower symmetry was looked for, except any that an order of spins or orbitals brings, so the crystal may be unstable against one.", "The values with spin–orbit coupling rest on a further run, with no atom moved. All the others leave it out. In our tests on six compounds, our DFT code and VASP differed by 0.01 eV per atom on average in the coupling's effect on the formation energy.", "The hull is built from a list of measured and predicted phases of these elements, in the same method. Most of those were relaxed by a learned potential and then loosely by DFT, which in a few left the potential's cell as it was.", "In our tests the cohesive energies of 22 transition metals missed by 0.4 eV per atom on average, and a compound carries its elements' errors in proportion.", "The states at the Fermi level are averaged over about 0.1 eV.", "The formation energy is relative to hcp Mg, fcc Ir and fcc Au.", "Our list of phases has no other structure of this formula, so none was compared."], "values": {"formation_energy_eV_per_atom": -0.39, "energy_above_hull_meV_per_atom": 60, "cohesive_energy_eV_per_atom": 3.89, "band_gap_eV": 0.0, "states_at_fermi_level_per_eV_per_atom": 0.28, "unenhanced_sommerfeld_coefficient_mJ_per_K2_per_mol_of_atoms": 0.67, "density_g_per_cm3": 9.22, "volume_Å3_per_atom": 17.45, "magnetic_order": "none", "formation_energy_with_spin_orbit_eV_per_atom": -0.377, "band_gap_with_spin_orbit_eV": 0.0, "states_at_fermi_level_with_spin_orbit_per_eV_per_atom": 0.31, "dimensions_of_bonding": 3, "is_polar": false, "nearest_neighbours_Å": {"Mg–Au": 2.71, "Mg–Ir": 2.71}, "neighbours": {"Mg": "2 Au at 2.71 Å, 4 Ir at 2.71 Å and 6 Mg (2 at 3.10 and 4 at 3.14 Å)", "Ir": "8 Mg at 2.71 Å, 2 Ir at 3.10 Å and 2 Au at 3.14 Å [distorted cuboctahedron]", "Au": "8 Mg at 2.71 Å and 4 Ir at 3.14 Å [distorted cuboctahedron]"}, "lowest_mixture_of_other_formulas": [{"formula": "MgIr", "space_group": "Cmce", "share_of_atoms": 0.524, "formation_energy_eV_per_atom": -0.401, "structure_is_from": "the Materials Project"}, {"formula": "Mg5Au3", "space_group": "I4/mcm", "share_of_atoms": 0.381, "formation_energy_eV_per_atom": -0.542, "structure_is_from": "Alexandria"}, {"formula": "Mg3Ir", "space_group": "P6_3cm", "share_of_atoms": 0.095, "formation_energy_eV_per_atom": -0.35, "structure_is_from": "the Materials Project"}], "energy_above_that_mixture_meV_per_atom": 60}, "structure": {"cell": {"a": 6.276, "c": 6.203}, "sites": [["Mg", "8f", 0.25, 0.25, 0.25], ["Ir", "4c", 0, 0.5, 0], ["Au", "2a", 0, 0, 0]], "relaxed_in": "r²SCAN", "before_relaxation": {"source": "a calculated one from the Alexandria database", "space_group": "I4/mmm", "cell": {"a": 6.357, "c": 6.224}, "sites": [["Mg", "8f", 0.25, 0.25, 0.25], ["Ir", "4c", 0, 0.5, 0], ["Au", "2a", 0, 0, 0]]}}, "notes_on_the_results": {"notes": ["No lower state came from starting with parallel spins."]}, "run_times": {"relaxation_and_ground_state": ["The learned potential PET-MAD, first guess at the structure, which DFT may not use (7 atoms): 22 s on 4 vCPUs (Intel Xeon).", "Our DFT code, r²SCAN single point, 5 runs (7 atoms): from 5 s (256 k-points, spin-polarised, light settings) to 18 s (9×9×9 k-mesh) on 4 vCPUs, summing to 65 s.", "Our DFT code, r²SCAN relaxation (7 atoms, 7×7×7 k-mesh, 5 steps): 13 s on 4 vCPUs (Intel Xeon).", "Our DFT code, r²SCAN single point with band energies (7 atoms, 8×8×8 k-mesh, bands at 163 k-points): 32 s on 4 vCPUs (Intel Xeon).", "Our DFT code, r²SCAN single point with density of states (7 atoms, 192 k-points, 1,536-point k-mesh for the density of states): 24 s on 4 vCPUs (Intel Xeon).", "Our DFT code, r²SCAN+SOC single point with density of states (7 atoms, 192 k-points, 1,536-point k-mesh for the density of states): 12 s on 16 vCPUs (AMD EPYC).", "Together these used 14 vCPU-minutes."]}}